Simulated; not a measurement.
{"formula": "La2O2(CN2)", "space_group": "P-3m1", "property": "refractive index and optical absorption", "method": {"name": "r²SCAN by independent particles, moved to HSE06's gap, without excitons, local fields, phonons or spin–orbit coupling", "program": "dft", "known_error": "In our tests on 54 crystals with direct gaps over 1.2 eV, it missed the refractive index measured below the gap by 3% on average, while Abbe numbers were about a quarter too high, and absorption near the edge was often only half the measured."}, "notes": ["Local fields, which are strong in a molecule or a molecular ion, would lower the index most along its bonds, and can halve the birefringence, though they hardly changed a carbonate's. r²SCAN misplaces the f levels of La, so the transitions from or to them are unreliable.", "Coordinates of k are in the reciprocal axes of the conventional cell.", "The remaining notes are on the crystal's structure and ground state.", "The gap in r²SCAN is typically 20 to 30% too narrow, by our tests."], "structure": {"cell": {"a": 3.999, "c": 8.404}, "sites": [["La", "2d", "1/3", "2/3", 0.3173], ["C", "1a", 0, 0, 0], ["O", "2d", "1/3", "2/3", 0.6034], ["N", "2c", 0, 0, 0.1462]], "relaxed_in": "r²SCAN", "starting_structure": "a calculated one, made by putting other elements into a structure from the Materials Project or the Crystallography Open Database and relaxing it with the learned potential PET-OMat"}, "values": {"refractive_index_at_long_wavelengths": 1.97, "electronic_permittivity": 3.88, "refractive_index_at_589_nm": 2.01, "refractive_index_at_589_nm_by_polarisation": {"across c": 1.9, "along c": 2.23}, "birefringence_at_long_wavelengths": 0.298, "birefringence_at_589_nm": 0.329, "abbe_number": 32, "onset_of_direct_absorption_at_1_per_μm_eV": 5.22, "onset_above_band_gap_eV": 0.15, "onset_of_direct_absorption_at_10_per_μm_eV": 5.42, "direct_absorption_at_589_nm_per_μm": 0, "efficiency_of_an_ideal_solar_cell_0.5_μm_thick_by_direct_absorption_percent": 0.0}, "ground_state": {"method": "r²SCAN", "program": "dft", "energy_above_hull_meV_per_atom": 0, "magnetic_order": "none"}, "notes_on_the_results": {"notes": ["Every transition is moved up by 0.87 eV, which makes the least direct gap 5.08 eV, as in HSE06. That is also its band gap, to within 0.02 eV.", "The transition across r²SCAN's least direct gap, at a point near k = (0.32, 0.3, 0), is weak: its Kane energy 2|p|²/m is 0.01 eV, as a mean over polarisations (0.01 across c and 0.03 along c). The first transition at that point whose mean Kane energy is 1 eV or more lies 1.89 eV higher.", "The polarisations' onsets lie close together: their spread, from where one reaches 1 per μm to where all do, is 0.02 eV.", "Up to 12 eV, the mean ε₂, smoothed, has peaks of 5.2 at 6.2 eV, 5.5 at 7.5 eV, 5.2 at 10.2 eV and 5.1 at 10.8 eV.", "The onsets share the error of HSE06's gap. In our tests on crystals other than halides to which it gave 4 to 6 eV, HSE06 missed 14 measured band gaps by 0.4 eV on average, nearly always too narrow, and 28 edges of absorption by as much, either way."]}, "run_times": {"this_property": ["HSE06 single point with band energies (7 atoms, 75 k-points, bands at 7 k-points): 13 s on 16 vCPUs (AMD EPYC).", "r²SCAN single point with independent-particle optics, 2 runs (7 atoms, 196 k-points): 9 s (1 k-point for the optics, 38 empty bands) and 3.2 min (49 empty bands) on 4 vCPUs (AMD EPYC).", "Together these used 17 vCPU-minutes."]}}